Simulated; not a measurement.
{"formula": "K3NaSn3Se8", "space_group": "P4/nbm", "property": "the gap and the moments in a hybrid functional", "method": {"name": "a hybrid functional, starting from the crystal as relaxed in r²SCAN+rVV10", "program": "dft", "settings": {"hybrid": "r2SCANh"}, "run_in": "r²SCANh", "as_run": ["The DFT code calculated the crystal as relaxed in r²SCAN+rVV10, with no atom moved, in r²SCANh, which has 10% exact exchange at every range, with the rest of exchange and correlation from r²SCAN."], "in_general": "Bands and any moments are made self-consistent in the hybrid from the ground state's magnetic order, with atoms held and without spin–orbit coupling. The less a crystal screens, the more exact exchange it needs. In our tests against 125 nonmagnetic solids' measured gaps, HSE06 was mostly nearer where PBE0 gave under 5 eV, which averaged 0.5 too wide. PBE0 was nearer above. Beyond 6.5 eV both fell short. The DFT code gives the levels and the moments, and our own scripts find the band edges among them."}, "notes": ["The DFT code calculated the crystal as relaxed in r²SCAN+rVV10, with no atom moved, in r²SCANh, which has 10% exact exchange at every range, with the rest of exchange and correlation from r²SCAN."], "structure": {"origin_choice": 2, "cell": {"a": 8.1, "c": 13.712}, "sites": [["K", "2a", 0.25, 0.25, 0], ["K", "4g", 0.25, 0.25, 0.2743], ["Na", "2c", 0.75, 0.25, 0], ["Sn", "2d", 0.75, 0.25, 0.5], ["Sn", "4h", 0.75, 0.25, 0.2445], ["Se", "8m", 0.0671, 0.9329, 0.145], ["Se", "8m", 0.0837, 0.9163, 0.6232]], "relaxed_in": "r²SCAN+rVV10", "starting_structure": "a measured one from the Crystallography Open Database"}, "values": {"band_gap_by_r²SCANh_in_eV": 2.43}, "notes_on_the_results": {"notes": ["Band gap (r²SCANh): 2.43 eV, direct, at Γ. r²SCAN+rVV10's own gap is 1.84 eV, and direct."]}, "run_times": {"this_calculation": ["r²SCANh single point with band energies (30 atoms, 18 k-points, bands at 5 k-points): 94 s on 32 vCPUs (AMD EPYC)."]}}